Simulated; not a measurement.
{"formula": "Y2Pd3Al5", "space_group": "Cmc2_1", "property": "electric field gradients and quadrupole couplings", "method": {"name": "r²SCAN", "program": "our DFT code", "known_error": "In our tests on 74 crystals, 83 quadrupole couplings of various elements lay typically 10% from the measured ones, and within 25% four times in five, though small ones can be far off."}, "notes": ["The gradients are for atoms at rest. Vzz is the tensor's principal value of largest size. A coupling is the size of eQVzz/h, for the isotope's tabulated quadrupole moment Q (Stone, IAEA, INDC(NDS)-0833, 2021). A site's number counts its element's sites in the structure's order."], "caution": "Some of these results are doubtful; see the notes after them.", "structure": {"cell": {"a": 4.324, "b": 25.05, "c": 6.688}, "sites": [["Y", "4a", 0, 0.0183, 0], ["Y", "4a", 0, 0.3254, 0.0356], ["Pd", "4a", 0, 0.108, 0.7442], ["Pd", "4a", 0, 0.2729, 0.5523], ["Pd", "4a", 0, 0.4489, 0.7846], ["Al", "4a", 0, 0.1016, 0.3516], ["Al", "4a", 0, 0.2069, 0.8493], ["Al", "4a", 0, 0.2112, 0.2489], ["Al", "4a", 0, 0.373, 0.5098], ["Al", "4a", 0, 0.4452, 0.1766]], "relaxed_in": "r²SCAN", "starting_structure": "a calculated one from the Alexandria database"}, "values": {"sites": {"Y1": {"Vzz_1e21_V_per_m2": 4.03, "asymmetry": 0.97}, "Y2": {"Vzz_1e21_V_per_m2": 5.31, "asymmetry": 0.4}, "Pd1": {"Vzz_1e21_V_per_m2": 10.5, "asymmetry": 0.2, "isotope": "105Pd", "quadrupole_coupling_size_MHz": 167, "highest_NQR_line_MHz": 49.8}, "Pd2": {"Vzz_1e21_V_per_m2": 2.33, "asymmetry": 0.38, "isotope": "105Pd", "quadrupole_coupling_size_MHz": 37.2, "highest_NQR_line_MHz": 10.9}, "Pd3": {"Vzz_1e21_V_per_m2": 7.85, "asymmetry": 0.11, "isotope": "105Pd", "quadrupole_coupling_size_MHz": 125, "highest_NQR_line_MHz": 37.5}, "Al1": {"Vzz_1e21_V_per_m2": 3.01, "asymmetry": 0.39, "Vzz_axis": "at 89° to its shortest bond (to Pd)", "isotope": "27Al", "quadrupole_coupling_size_MHz": 10.7, "highest_NQR_line_MHz": 3.11}, "Al2": {"Vzz_1e21_V_per_m2": -1.22, "asymmetry": 0.36, "Vzz_axis": "at 41° to its shortest bond (to Pd)", "isotope": "27Al", "quadrupole_coupling_size_MHz": 4.31, "highest_NQR_line_MHz": 1.26}, "Al3": {"Vzz_1e21_V_per_m2": 1.33, "asymmetry": 0.5, "Vzz_axis": "at 38° to its shortest bond (to Pd)", "isotope": "27Al", "quadrupole_coupling_size_MHz": 4.72, "highest_NQR_line_MHz": 1.36}, "Al4": {"Vzz_1e21_V_per_m2": -2.42, "asymmetry": 0.64, "Vzz_axis": "at 15° to its shortest bond (to Pd)", "isotope": "27Al", "quadrupole_coupling_size_MHz": 8.57, "highest_NQR_line_MHz": 2.41}, "Al5": {"Vzz_1e21_V_per_m2": 1.87, "asymmetry": 0.43, "Vzz_axis": "along c (towards a neighbouring Pd)", "isotope": "27Al", "quadrupole_coupling_size_MHz": 6.63, "highest_NQR_line_MHz": 1.92}}}, "ground_state": {"method": "r²SCAN", "program": "our DFT code", "energy_above_hull_meV_per_atom": 60, "magnetic_order": "none"}, "notes_on_the_results": {"notes": ["By Löwdin's projections, Al1's p orbital along the axis of Vzz holds 0.62 electrons, and the two across it 0.82 each on average; Al4's p orbital along the axis of Vzz holds 0.81 electrons, and the two across it 0.67 each on average; Al5's p orbital along the axis of Vzz holds 0.71 electrons, and the two across it 0.83 each on average. These counts move charge from anions to cations, so they compare only between sites with like neighbours, and to about 0.03 electron. In our tests an imbalance of under 0.2 electron followed the gradient poorly.", "The gradient at Pd1, Pd2 and Pd3 is what is left of large parts that cancel. In our repeats of gradients over 0.3 × 10²¹ V/m² that passed our other checks, our DFT code's and VASP's sizes differed by over a quarter at 3 of 36 sites of Pd and 12 of 55 of Pt.", "At Y1, Y2, Pd1, Pd2 and Pd3, a coarser mesh of k-points may change the gradient by up to a quarter, or by 0.04 × 10²¹ V/m² where it is small.", "Where the asymmetry is near 1, Vzz's sign and axis say little.", "The remaining notes are on the crystal's structure and ground state.", "Another structure of this formula, one from Alexandria in space group Ibam, lies 17 meV per atom below the crystal."]}, "run_times": {"this_property": ["Our DFT code, r²SCAN single point with electric field gradients, 2 runs (20 atoms): 39 s (336 k-points) and 60 s (560 k-points) on 16 vCPUs (Intel Xeon).", "Our DFT code, r²SCAN single point (20 atoms, 336 k-points): 20 s on 16 vCPUs (AMD EPYC).", "Together these used 32 vCPU-minutes."]}}